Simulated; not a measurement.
{"formula": "Cs3As2Cl9", "space_group": "P-3m1", "property": "Seebeck coefficient against doping and temperature", "of": {"carriers": "electrons"}, "method": {"name": "Boltzmann equation at a constant relaxation time, on HSE06's bands with spin–orbit coupling, as our own script fitted them to its levels and r²SCAN's", "program": "The DFT code and BoltzTraP2 26.3.1", "known_error": "In our only tests with gaps over 1 eV in r²SCAN, on three oxides and TiCoSb, whose gaps reach 2.2 eV, it fell short of all 14 measured coefficients, typically by a third. Our checks add no k-points between the lines that a note describes, so a value can occasionally be off by several times what they show, above all where many bands cross near an edge, as in a supercell."}, "notes": ["Each mass is that of one parabolic band with as many electrons and the same conductivity or Seebeck coefficient.", "The values without an axis are for grains of all orientations side by side.", "While one sign of carrier conducts, the coefficient depends on how the relaxation time changes with energy, and not on its length. The second set of values has scattering in proportion to the density of states, which in doped crystals missed measurements by more, nearly always falling short, and sometimes had the wrong sign.", "The highest power factor is sought among the dopings of 10¹⁷ to 10²¹ per cm³ that give the coefficient the carriers' own sign, and leave the Fermi level within 0.5 eV of the gap.", "Doping only moves the Fermi level in the static crystal's bands, which is crude at 10²¹ per cm³. Phonon drag and polarons are left out, and whether the crystal can be so doped or so heated isn't calculated.", "The remaining notes are on the crystal's structure and ground state.", "The gap of a halide in r²SCAN+rVV10 is typically 25 to 35% too narrow, by our tests."], "values": {"net_doping_per_cm3": [1e+18, 1e+19, 1e+20, 1e+21], "seebeck_coefficient_microvolt_per_K": {"300 K": [-594, -397, -205, -51], "600 K": [-669, -471, -274, -92], "900 K": [-707, -509, -311, -119]}, "seebeck_coefficient_with_scattering_by_density_of_states_microvolt_per_K": {"300 K": [-546, -350, -167, -32], "600 K": [-633, -435, -240, -62], "900 K": [-675, -477, -280, -90]}, "seebeck_coefficient_by_axis_microvolt_per_K": {"a": {"300 K": [-595, -398, -207, -55], "600 K": [-673, -475, -279, -95], "900 K": [-711, -512, -314, -121]}, "c": {"300 K": [-593, -396, -202, -43], "600 K": [-662, -464, -267, -86], "900 K": [-701, -503, -305, -115]}}, "conductivity_over_relaxation_time_1e18_per_ohm_m_s": {"300 K": [0.037, 0.37, 3.5, 25], "600 K": [0.03, 0.29, 2.9, 23], "900 K": [0.024, 0.24, 2.4, 20]}, "conductivity_over_relaxation_time_by_axis_1e18_per_ohm_m_s": {"a": {"300 K": [0.035, 0.35, 3.3, 26], "600 K": [0.029, 0.29, 2.8, 23], "900 K": [0.024, 0.24, 2.4, 20]}, "c": {"300 K": [0.041, 0.41, 3.9, 25], "600 K": [0.031, 0.31, 3.0, 22], "900 K": [0.025, 0.25, 2.4, 19]}}, "fermi_level_above_the_conduction_band_bottom_eV": {"300 K": [-0.12, -0.06, 0.01, 0.14], "600 K": [-0.29, -0.17, -0.05, 0.13], "900 K": [-0.48, -0.3, -0.12, 0.1]}, "conductivity_mass_in_electron_masses": {"300 K": [0.75, 0.76, 0.8, 1.1], "600 K": [0.95, 0.96, 0.98, 1.2], "900 K": [1.2, 1.2, 1.2, 1.4]}, "seebeck_mass_in_electron_masses": {"300 K": [2.2, 2.2, 2.2, 1.7], "600 K": [2.0, 2.0, 1.9, 1.6], "900 K": [1.7, 1.7, 1.7, 1.5]}, "highest_power_factor_over_relaxation_time_1e10_W_per_m_K2_s": {"300 K": 15, "600 K": 27, "900 K": 34}, "doping_at_that_power_factor_per_cm3": {"300 K": 2e+20, "600 K": 3e+20, "900 K": 4e+20}, "seebeck_coefficient_at_that_power_factor_microvolt_per_K": {"300 K": -166, "600 K": -176, "900 K": -185}, "gap_of_these_bands_eV": 3.18}, "structure": {"cell": {"a": 7.311, "c": 8.918}, "sites": [["Cs", "1a", 0, 0, 0], ["Cs", "2d", "1/3", "2/3", 0.3239], ["As", "2d", "1/3", "2/3", 0.8124], ["Cl", "3e", 0.5, 0, 0], ["Cl", "6i", 0.1782, 0.8218, 0.6697]], "relaxed_in": "r²SCAN+rVV10", "starting_structure": "a calculated one from the Materials Project"}, "ground_state": {"method": "r²SCAN+rVV10", "program": "dft", "energy_above_hull_meV_per_atom": 0, "magnetic_order": "none"}, "notes_on_the_results": {"notes": ["The bands are r²SCAN's, corrected by a fit to HSE06's own levels at 36 k-points. Near the edges the fit misses a point that is left out of it by about 1 meV, on average.", "The bands have a gap of 3.18 eV, against a gap of 2.65 eV in r²SCAN with spin–orbit coupling.", "Within 0.3 eV of their bottom, the conduction bands have minima at Γ (one valley), at a point near k = (0, 0.23, 0.35) (6 valleys), at K (2 valleys, 0.11 eV higher) and at A (one valley, 0.22 eV higher). Here k is in the reciprocal axes of the conventional cell. Valleys with a barrier of under 15 meV between them count as one. Where two bands cross, the interpolation can make the crossing look like a valley.", "The sums count the calculated bands' states within 1.2 eV of the band edges, with BoltzTraP2's limit on the Fermi function's argument (fd._FD_XMAX) set to 60. For the second set, our script finds the mean squared velocity at each energy in bins of 0.005 meV, on up to eight randomly shifted k-meshes.", "BoltzTraP2 interpolated the bands from 226 k-points that symmetry leaves distinct, and misses further points near the edges by about 1 meV. The crystal's lattice planes lie up to 8.9 Å apart, so each k-point near a band edge was put on a line of 20 across the zone, at right angles to those planes. As a check, the sums were repeated with lines of half as many, and with a Fourier series that is smoother from one line to the next, each time with other random shifts. That changes the given tables of Seebeck coefficients and conductivities by 1% or less, with a coefficient's size taken as at least 86 μV/K and at most 500.", "The remaining notes are on the crystal's structure and ground state.", "The crystal's relaxation began in space group P321 with 14 atoms in the primitive cell, and ended within 0.03 Å of the higher symmetry of space group P-3m1."]}, "run_times": {"this_property": ["r²SCAN single point, 2 runs (14 atoms): 10 s (36 k-points) and 11 s (5×5×5 k-mesh) on 4 vCPUs (AMD EPYC).", "r²SCAN single point with band energies, 3 runs (14 atoms, 36 k-points): from 10 s (bands at 14 k-points) to 18 s (bands at 24 k-points) on 4 vCPUs (AMD EPYC), summing to 38 s.", "r²SCAN+SOC single point with band energies, 4 runs (14 atoms, 36 k-points): from 6 s (bands at 4 k-points) to 50 s (bands at 76 k-points) on 16 vCPUs, summing to 87 s.", "Gaussian-process model of a hybrid's correction to the bands, 3 runs: 2 s each on 4 vCPUs (AMD EPYC), summing to 6 s.", "HSE06+SOC single point with band energies, 3 runs (14 atoms, 18 k-points, light settings): from 1.8 min (bands at 12 k-points) to 2.6 min (bands at 9 k-points) on 32 vCPUs (Intel Xeon), summing to 6.3 min.", "r²SCAN+SOC single point with band energies, 2 runs (14 atoms, 36 k-points): 81 s (bands at 80 k-points) and 1.9 min (bands at 81 k-points) on 16 vCPUs (Intel Xeon).", "BoltzTraP2, band interpolation and Boltzmann transport, 3 runs (14 atoms, 5 bands): from 8 s (226 irreducible k-points) to 13 s (116 irreducible k-points) on 4 vCPUs (AMD EPYC), summing to 30 s.", "BoltzTraP2, band interpolation and search for valleys (14 atoms, 5 bands, 71 irreducible k-points): 3 s on 4 vCPUs (AMD EPYC).", "Together these used 4.7 vCPU-hours."]}}